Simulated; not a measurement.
{"formula": "LuNi2Si2", "space_group": "I4/mmm", "property": "orbital make-up of the electronic states", "method": {"name": "r²SCAN, with Löwdin's projections of the states", "program": "our DFT code", "known_error": "In our tests on 61 crystals, our DFT code and VASP agreed within 0.05 eV on a centre and 1 point on a share nine times in ten, but another choice of orbitals often changes a share by 10 to 60% of itself, and typically moves a centre by 0.1 eV, or by 0.3 for an early metal's d and 0.7 for a metal's p."}, "notes": ["Our DFT code projects the states on free atoms' orbitals, made orthogonal by Löwdin's method, and our own script averages over energy, so counts and shares are approximate.", "A shell's centre is the mean energy of the middle 80% of its filled states, over all its element's atoms, and its marks are the means around their 10% and 90% points. Its count includes its share of the bonds, so a formally empty shell has one too.", "Energies are from the Fermi level, and states are counted down to −12 eV, or −17 for Lu 5d and Si 3p. A shell may have gaps between its marks, so its centre is a mean and needn't be a level. Weight in a distant band can pull a mark far out, and the centre too.", "Densities of states are of both spins, and are converged to about 5%, except beside narrow peaks and in dips. Those at the Fermi level are averaged over about 0.1 eV, so beside a steep edge they take in its tail.", "The rest of the states lies in shells that aren't named, such as most elements' outer s, or in no orbital, as between the atoms. Most metals' empty p shells aren't projected on, so their neighbours' counts and shares take in part of that weight.", "The d shell of Lu is wide enough to take in part of the neighbours' states, so its weight in the filled states and at the Fermi level can be too high.", "r²SCAN puts Lu's filled 4f levels too high, so their centre is too shallow.", "These states are calculated without spin–orbit coupling, which would split Lu 4f."], "values": {"filled_shells": {"Lu 5d": {"electrons_per_atom": 2.4, "centre_eV": -3.27, "lower_mark_eV": -8.9, "upper_mark_eV": -0.4}, "Lu 4f": {"electrons_per_atom": 14.0, "centre_eV": -4.71, "lower_mark_eV": -4.8, "upper_mark_eV": -4.6}, "Ni 3d": {"electrons_per_atom": 8.9, "centre_eV": -2.45, "lower_mark_eV": -4.1, "upper_mark_eV": -0.9}, "Si 3p": {"electrons_per_atom": 3.1, "centre_eV": -3.91, "lower_mark_eV": -6.9, "upper_mark_eV": -1.1}}, "states_at_the_fermi_level_per_eV_per_atom": 0.6, "mean_states_per_eV_per_atom_in_ranges_from_the_fermi_level": {"−1.5 to 0 eV": 0.63, "−0.3 to 0 eV": 0.69, "0 to 0.3 eV": 0.47, "0 to 1.5 eV": 0.32}, "shares_at_the_fermi_level_percent": {"Ni 3d": 48, "Lu 5d": 22, "Si 3p": 21, "the rest": 8}, "states_at_the_fermi_level_per_eV_per_atom_of_its_element": {"Lu 5d": 0.66, "Lu 4f": 0.004, "Ni 3d": 0.72, "Si 3p": 0.32}}, "structure": {"cell": {"a": 3.884, "c": 9.451}, "sites": [["Lu", "2a", 0, 0, 0], ["Ni", "4d", 0, 0.5, 0.25], ["Si", "4e", 0, 0, 0.3747]], "relaxed_in": "r²SCAN", "starting_structure": "a calculated one from the Materials Project"}, "ground_state": {"method": "r²SCAN", "program": "our DFT code", "energy_above_hull_meV_per_atom": 0, "magnetic_order": "none"}, "notes_on_the_results": {"notes": ["Within 1.5 eV of the Fermi level the density of states, per eV and atom and averaged over about 0.1 eV, is highest (0.97) at the lower end of that range. Within 1.5 eV of the Fermi level it is lowest (0.16) at the upper end of that range."]}, "run_times": {"this_property": ["Our DFT code, r²SCAN single point with density of states (5 atoms, 10×10×10 k-mesh, 18×18×18 k-mesh for the density of states): 39 s on 4 vCPUs (AMD EPYC)."]}}